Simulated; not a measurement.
{"formula": "Cu2ZnSiS4", "space_group": "Pmn2_1", "property": "relaxed structure and ground state", "method": {"name": "r²SCAN", "program": "dft", "in_general": "The crystal is relaxed with density functional theory in a plane-wave PAW code, using r²SCAN, a meta-GGA functional, with spin. DFT starts from a learned potential's guess (PET-MAD or PET-OMat) where that lies near the starting structure, and from the starting structure too where the guess goes far. A few collinear magnetic orders are tried wherever a moment survives, and the relaxation keeps the starting symmetry unless such an order lowers it. All this is at 0 K, for perfectly ordered crystals, without zero-point energy, spin–orbit coupling, a Hubbard U or long-range dispersion forces."}, "values": {"volume_Å3_per_atom": 17.91, "density_g_per_cm3": 4.04, "formation_energy_eV_per_atom": -0.678, "cohesive_energy_eV_per_atom": 3.9, "band_gap_eV": 1.79, "least_direct_gap_eV": 1.79, "magnetic_order": "none"}, "structure": {"cell": {"a": 7.311, "b": 6.41, "c": 6.116}, "sites": [["Cu", "4b", 0.248, 0.1717, 0], ["Zn", "2a", 0, 0.3483, 0.4908], ["Si", "2a", 0, 0.6702, 0.9897], ["S", "2a", 0, 0.3553, 0.8738], ["S", "2a", 0, 0.6804, 0.3405], ["S", "4b", 0.2371, 0.8341, 0.8712]], "relaxed_in": "r²SCAN", "starting_structure": "a measured one from the Crystallography Open Database", "before_relaxation": {"space_group": "Pmn2_1", "cell": {"a": 7.437, "b": 6.4, "c": 6.139}, "sites": [["Cu", "4b", 0.2474, 0.1743, 0], ["Zn", "2a", 0, 0.3475, 0.496], ["Si", "2a", 0, 0.6743, 0.9921], ["S", "2a", 0, 0.3611, 0.874], ["S", "2a", 0, 0.6784, 0.3411], ["S", "4b", 0.2373, 0.8276, 0.8783]]}}, "measured": ["Measured at an unlisted temperature: a = 7.437 Å, b = 6.400 Å and c = 6.139 Å (Rosmus and Aitken, Acta Crystallographica E, 2011; COD 2229829). The relaxed volume is 1.9% smaller. In the measured cell, the relaxed fractional coordinates put every atom within 0.05 Å of its measured place."], "notes_on_the_results": {"notes": ["Relaxed Cu₂ZnSiS₄: space group Pmn2_1, 16 atoms in the primitive cell, 17.91 Å³ per atom, 4.04 g/cm³", "Neighbours: Cu has 4 S (1 at 2.27, 1 at 2.29 and 2 at 2.30 Å) [CuS₄ tetrahedron, angles 106 to 113°]. Zn has 4 S (1 at 2.32, 1 at 2.34 and 2 at 2.37 Å) [ZnS₄ tetrahedron]. Si has 4 S (1 at 2.14 and 3 at 2.15 Å) [SiS₄ tetrahedron]. S1 has 1 Si at 2.14 Å, 2 Cu at 2.30 Å and 1 Zn at 2.34 Å. S2 has 1 Si at 2.15 Å, 2 Cu at 2.29 Å and 1 Zn at 2.32 Å. S3 has 1 Si at 2.15 Å, 2 Cu at 2.27 and 2.30 Å and 1 Zn at 2.37 Å. The shortest Cu–Zn distance is 3.59 Å, Cu–Cu 3.63 Å, Zn–Si 3.66 Å and Cu–Si 3.66 Å.", "Formation energy: −0.678 eV per atom, from fcc Cu (space group Fm-3m), hcp Zn (space group P6_3/mmc), Si (space group Fd-3m) and orthorhombic S₈ (space group Fddd).", "Magnetism: no moments survive from a start with parallel spins.", "Band gap (r²SCAN): 1.79 eV, direct, at Γ."]}, "run_times": {"this_calculation": ["r²SCAN single point, 2 runs (16 atoms): 17 s (150 k-points) and 30 s (36 k-points, spin-polarised) on 4 vCPUs (AMD EPYC).", "r²SCAN relaxation (16 atoms, 36 k-points, 4 steps): 11 s on 4 vCPUs (AMD EPYC).", "r²SCAN single point with band energies (16 atoms, 36 k-points, bands at 72 k-points): 8 s on 16 vCPUs (AMD EPYC).", "r²SCAN single point with band energies (16 atoms, 36 k-points, bands at 4 k-points): 16 s on 4 vCPUs (AMD EPYC).", "Together these used 7.1 vCPU-minutes."]}}